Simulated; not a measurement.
{"material": "Bi(0001) on LaOBr(001) (matlockite structure)", "family": "metal films on oxides and halides", "design": {"metal": "Bi(0001)", "substrate": "LaOBr(001)"}, "interface": "Bi(0001) on LaOBr(001) (matlockite structure)", "metal_structure": "α-arsenic", "model": "A clean film on a clean face, at 0 K. It is strained to a common cell with at least six of its atoms to a layer, and never to a smaller one or a multiple of that, even where the two lattices match, so it usually meets the face at many different sites. The work of adhesion is the work to part them, or twice the metal's surface energy if that is less. The contact angle follows from it by the Young–Dupré equation.", "method": "r²SCAN+rVV10 with PAW, in the DFT code. The learned potential PET-MAD searched for the face's reconstruction and the film's placing, and DFT relaxed the lowest that it found, with the ceramic's lower half held and the film's outer layers rigid. There is no dipole correction. The metal's surface energy is for the film's own strain, by r²SCAN+rVV10, with its own PAW datasets and a smooth cutoff centred on 330 eV. The crystal was strained in the plane as the film is, and its planes' spacing was relaxed. A slab of eight such planes, with one cell in the plane and so no room to reconstruct, was relaxed along its normal, and counted from that crystal. Left free, its planes had moved sideways by under 0.5 Å. With no strain that method gives 0.31 J/m², against 0.31 at 450 eV in the DFT code. Each material's crystal and the ceramic's surface energy were calculated once beforehand, and aren't among this design's timed runs. The crystals are from the DFT code, and a surface energy whose method isn't given above is from the DFT code.", "check_against_measurements": {"summary": "The work of adhesion was compared with published wetting, mostly read at second hand (Harding 1970, Ogino 1973, Li 1992, Gladkikh 2015, and others). Nearly all is of liquid drops, whose works were divided by 0.78, the median ratio of the liquids' measured tensions to the calculated surface energies. On 46 pairs, changes were 0.73 J/m² off, against 0.84 for predicting none, but changes of substrate alone were no better than predicting none, and Fe, Co and Ni on silica came out about 1 J/m² too low. So the least change is supported only for a change of metal. A single contact angle, fitted to all pairs, does better, at 0.60. Pairs that reacted in the laboratory were left out, though some are allowed here, such as Ti on MgO. The angle was not scored, and the height and the barrier are unchecked. Three pairs that were found later, on Y₂O₃ and BaTiO₃, were missed by 0.4 to 0.6 J/m², and leave those figures nearly as they are. Only 16 of the listed crystals were compared, so the rest are unchecked, as are films of Sb, Bi and compounds.", "properties": {"work of adhesion": {"bar": "missed, with an error in a change of 0.73 J/m² where at most 0.45 was allowed, and 73% of signs right where 80% were needed", "least_change_taken_as_resolved": "0.8 J/m²"}}, "failed": {"a work of adhesion's change between two substrates": "an error in a change of 0.68 J/m², against a bar of 0.45 and 0.60 for predicting no change"}}, "warnings": ["There is no spin–orbit coupling, which weakens the bonds of metallic bismuth, and lowers the conduction edge of a compound of lead or bismuth."], "caution": "Some of these results are doubtful; see the notes after them.", "work_of_adhesion_J_per_m2": 0.26, "work_to_part_J_per_m2": 0.26, "work_to_part_before_sides_relax_J_per_m2": 0.27, "work_to_part_by_PET_MAD_J_per_m2": 0.09, "given_back_as_sides_relax_J_per_m2": {"film": 0.0, "ceramic": 0.0}, "contact_angle_degrees": 106, "metal_surface_energy_J_per_m2": 0.37, "ceramic_surface_energy_mean_of_both_faces_J_per_m2": 0.23, "first_layer_above_highest_ceramic_atom_angstrom": 2.95, "first_layer_to_nearest_ceramic_atom": {"Bi–Br": {"least_angstrom": 3.67, "mean_angstrom": 3.8, "film_atoms": 7, "film_atoms_near_the_least": 7, "near_means_within_angstrom": 0.35}, "Bi–La": {"least_angstrom": 4.47, "mean_angstrom": 4.67, "film_atoms": 7, "film_atoms_near_the_least": 6, "near_means_within_angstrom": 0.35}, "Bi–O": {"least_angstrom": 5.78, "mean_angstrom": 5.85, "film_atoms": 7, "film_atoms_near_the_least": 7, "near_means_within_angstrom": 0.35}}, "in_the_top_angstrom_of_a_cell_of_the_bare_face": "1 Br", "area_angstrom2": 137.3, "film_principal_strains": [0.0584, 0.0475], "angle_as_laid_between_film_shortest_in_plane_bond_and_face_shortest_repeat_degrees": 0.0, "k_mesh": [3, 2, 1], "electron_barrier_with_HSE06_edges_eV": 1.77, "ceramic_HSE06_gap_on_its_mesh_eV": 5.19, "barrier_range_over_the_middle_atoms_eV": 0.02, "barrier_definition": "The bulk's HSE06 conduction edge, lined up on the electrostatic potential at the slab's middle atoms, less the slab's r²SCAN+rVV10 Fermi level. The range is the span of those atoms' line-ups. That span is between single sites of a thin, relaxed slab, and isn't the mean's error. In 173 test designs the innermost atoms alone moved the mean by at most about 0.25 eV.", "crystals": ["LaOBr is indexed in P4/nmm, with a = 4.143 Å, c = 7.410 Å, as DFT relaxed it. It started from the Crystallography Open Database's entry 1530049, which PET-MAD relaxed first.", "Bi is indexed in R-3m, with a = 4.521 Å, c = 12.034 Å, as DFT relaxed it. It started from the Crystallography Open Database's entry 9009658, which PET-MAD relaxed first."], "structure_relaxed_by_PET_MAD": {"cell_angstrom": [[-8.287, 0.0, 0.0], [-4.143, -16.574, 0.0], [0.0, 0.0, 36.78]], "elements": ["Br", "Br", "Br", "Br", "Br", "Br", "Br", "Br", "La", "La", "La", "La", "La", "La", "La", "La", "O", "O", "O", "O", "O", "O", "O", "O", "O", "O", "O", "O", "O", "O", "O", "O", "La", "La", "La", "La", "La", "La", "La", "La", "Br", "Br", "Br", "Br", "Br", "Br", "Br", "Br", "Br", "Br", "Br", "Br", "Br", "Br", "Br", "Br", "La", "La", "La", "La", "La", "La", "La", "La", "O", "O", "O", "O", "O", "O", "O", "O", "O", "O", "O", "O", "O", "O", "O", "O", "La", "La", "La", "La", "La", "La", "La", "La", "Br", "Br", "Br", "Br", "Br", "Br", "Br", "Br", "Bi", "Bi", "Bi", "Bi", "Bi", "Bi", "Bi", "Bi", "Bi", "Bi", "Bi", "Bi", "Bi", "Bi", "Bi", "Bi", "Bi", "Bi", "Bi", "Bi", "Bi", "Bi", "Bi", "Bi", "Bi", "Bi", "Bi", "Bi", "Bi", "Bi", "Bi", "Bi", "Bi", "Bi", "Bi", "Bi", "Bi", "Bi", "Bi", "Bi", "Bi", "Bi"], "positions_angstrom": [[-6.217, -12.432, 5.5], [-6.217, -8.289, 5.5], [-6.217, -4.145, 5.5], [-10.36, -12.432, 5.5], [-2.073, -8.289, 5.5], [-2.073, -4.145, 5.5], [-2.073, -0.002, 5.5], [-6.217, -0.002, 5.5], [-8.289, -10.36, 7.087], [-8.289, -6.217, 7.087], [-8.289, -2.074, 7.087], [-4.145, -10.36, 7.087], [-4.145, -6.217, 7.087], [-4.145, -2.074, 7.087], [-8.289, -14.504, 7.087], [-4.145, -14.504, 7.087], [-8.289, -12.432, 8.278], [-8.289, -8.289, 8.278], [-8.289, -4.145, 8.278], [-4.146, -12.432, 8.278], [-4.146, -8.289, 8.278], [-4.146, -4.145, 8.278], [-4.146, -0.002, 8.278], [-0.002, -0.002, 8.278], [-6.217, -10.36, 8.278], [-6.217, -6.217, 8.278], [-6.217, -2.073, 8.278], [-10.361, -10.36, 8.278], [-2.074, -6.217, 8.278], [-2.074, -2.073, 8.278], [-6.217, -14.504, 8.278], [-10.361, -14.504, 8.278], [-6.217, -12.432, 9.472], [-6.217, -8.289, 9.472], [-6.217, -4.145, 9.472], [-10.36, -12.432, 9.472], [-2.074, -8.289, 9.472], [-2.074, -4.145, 9.472], [-2.074, -0.002, 9.472], [-6.217, -0.002, 9.472], [-8.287, -10.359, 10.97], [-8.287, -6.215, 10.97], [-8.287, -2.072, 10.97], [-4.143, -10.359, 10.97], [-4.143, -6.215, 10.97], [-4.143, -2.072, 10.97], [-8.287, -14.502, 10.97], [-4.143, -14.502, 10.97], [-6.22, -12.432, 13.096], [-6.22, -8.289, 13.095], [-6.22, -4.146, 13.093], [-10.362, -12.432, 13.092], [-2.076, -8.289, 13.092], [-2.076, -4.145, 13.092], [-2.076, -0.002, 13.093], [-6.219, -0.002, 13.092], [-8.299, -10.361, 14.588], [-8.297, -6.218, 14.589], [-8.294, -2.074, 14.587], [-4.144, -10.362, 14.589], [-4.146, -6.219, 14.588], [-4.15, -2.074, 14.587], [-8.296, -14.504, 14.589], [-4.148, -14.503, 14.589], [-8.293, -12.431, 15.81], [-8.293, -8.29, 15.809], [-8.292, -4.145, 15.807], [-4.145, -12.431, 15.808], [-4.144, -8.29, 15.807], [-4.146, -4.146, 15.806], [-4.148, -0.002, 15.807], [-0.003, -0.001, 15.806], [-6.22, -10.362, 15.805], [-6.219, -6.22, 15.804], [-6.219, -2.076, 15.804], [-10.362, -10.362, 15.809], [-2.076, -6.218, 15.807], [-2.076, -2.074, 15.805], [-6.219, -14.503, 15.806], [-10.362, -14.506, 15.805], [-6.22, -12.428, 16.984], [-6.221, -8.291, 16.981], [-6.22, -4.148, 16.986], [-10.365, -12.434, 17.003], [-2.078, -8.286, 17.004], [-2.078, -4.141, 16.997], [-2.077, 0.002, 16.988], [-6.221, -0.004, 16.994], [-8.308, -10.362, 18.622], [-8.302, -6.219, 18.61], [-8.295, -2.074, 18.607], [-4.145, -10.361, 18.608], [-4.149, -6.221, 18.61], [-4.155, -2.079, 18.609], [-8.304, -14.508, 18.611], [-4.146, -14.505, 18.608], [-14.511, -19.881, 21.716], [-10.367, -17.463, 21.72], [-14.504, -15.146, 21.75], [-14.512, -24.601, 21.68], [-18.648, -22.196, 21.754], [-14.512, -29.316, 21.68], [-18.648, -26.96, 21.732], [-15.879, -22.243, 23.213], [-11.763, -19.824, 23.218], [-15.903, -17.514, 23.217], [-15.879, -26.954, 23.196], [-11.768, -24.585, 23.203], [-11.736, -15.093, 23.212], [-20.055, -29.33, 23.203], [-17.313, -19.877, 25.656], [-13.17, -17.509, 25.656], [-9.026, -15.142, 25.656], [-17.313, -24.612, 25.656], [-13.17, -22.244, 25.656], [-17.313, -29.348, 25.656], [-13.17, -26.98, 25.656], [-14.551, -19.877, 27.269], [-10.408, -17.509, 27.269], [-14.551, -15.142, 27.269], [-14.551, -24.612, 27.269], [-18.694, -22.244, 27.269], [-14.551, -29.348, 27.269], [-18.694, -26.98, 27.269], [-15.932, -22.244, 29.667], [-11.789, -19.877, 29.667], [-15.932, -17.509, 29.667], [-15.932, -26.98, 29.667], [-11.789, -24.612, 29.667], [-11.789, -15.142, 29.667], [-20.076, -29.348, 29.667], [-17.313, -19.877, 31.28], [-13.17, -17.509, 31.28], [-9.026, -15.142, 31.28], [-17.313, -24.612, 31.28], [-13.17, -22.244, 31.28], [-17.313, -29.348, 31.28], [-13.17, -26.98, 31.28]]}, "structure_relaxed_by_DFT": {"cell_angstrom": [[-8.287, 0.0, 0.0], [-4.143, -16.574, 0.0], [0.0, 0.0, 36.78]], "elements": ["Br", "Br", "Br", "Br", "Br", "Br", "Br", "Br", "La", "La", "La", "La", "La", "La", "La", "La", "O", "O", "O", "O", "O", "O", "O", "O", "O", "O", "O", "O", "O", "O", "O", "O", "La", "La", "La", "La", "La", "La", "La", "La", "Br", "Br", "Br", "Br", "Br", "Br", "Br", "Br", "Br", "Br", "Br", "Br", "Br", "Br", "Br", "Br", "La", "La", "La", "La", "La", "La", "La", "La", "O", "O", "O", "O", "O", "O", "O", "O", "O", "O", "O", "O", "O", "O", "O", "O", "La", "La", "La", "La", "La", "La", "La", "La", "Br", "Br", "Br", "Br", "Br", "Br", "Br", "Br", "Bi", "Bi", "Bi", "Bi", "Bi", "Bi", "Bi", "Bi", "Bi", "Bi", "Bi", "Bi", "Bi", "Bi", "Bi", "Bi", "Bi", "Bi", "Bi", "Bi", "Bi", "Bi", "Bi", "Bi", "Bi", "Bi", "Bi", "Bi", "Bi", "Bi", "Bi", "Bi", "Bi", "Bi", "Bi", "Bi", "Bi", "Bi", "Bi", "Bi", "Bi", "Bi"], "positions_angstrom": [[-6.217, -12.432, 5.5], [-6.217, -8.289, 5.5], [-6.217, -4.145, 5.5], [-10.36, -12.432, 5.5], [-2.073, -8.289, 5.5], [-2.073, -4.145, 5.5], [-2.073, -0.002, 5.5], [-6.217, -0.002, 5.5], [-8.289, -10.36, 7.087], [-8.289, -6.217, 7.087], [-8.289, -2.074, 7.087], [-4.145, -10.36, 7.087], [-4.145, -6.217, 7.087], [-4.145, -2.074, 7.087], [-8.289, -14.504, 7.087], [-4.145, -14.504, 7.087], [-8.289, -12.432, 8.278], [-8.289, -8.289, 8.278], [-8.289, -4.145, 8.278], [-4.146, -12.432, 8.278], [-4.146, -8.289, 8.278], [-4.146, -4.145, 8.278], [-4.146, -0.002, 8.278], [-0.002, -0.002, 8.278], [-6.217, -10.36, 8.278], [-6.217, -6.217, 8.278], [-6.217, -2.073, 8.278], [-10.361, -10.36, 8.278], [-2.074, -6.217, 8.278], [-2.074, -2.073, 8.278], [-6.217, -14.504, 8.278], [-10.361, -14.504, 8.278], [-6.217, -12.432, 9.472], [-6.217, -8.289, 9.472], [-6.217, -4.145, 9.472], [-10.36, -12.432, 9.472], [-2.074, -8.289, 9.472], [-2.074, -4.145, 9.472], [-2.074, -0.002, 9.472], [-6.217, -0.002, 9.472], [-8.287, -10.359, 10.97], [-8.287, -6.215, 10.97], [-8.287, -2.072, 10.97], [-4.143, -10.359, 10.97], [-4.143, -6.215, 10.97], [-4.143, -2.072, 10.97], [-8.287, -14.502, 10.97], [-4.143, -14.502, 10.97], [-6.218, -12.43, 13.02], [-6.218, -8.287, 13.02], [-6.218, -4.144, 13.02], [-10.36, -12.431, 13.017], [-2.073, -8.286, 13.017], [-2.074, -4.142, 13.018], [-2.075, 0.001, 13.02], [-6.218, -0.001, 13.018], [-8.294, -10.359, 14.514], [-8.293, -6.215, 14.514], [-8.292, -2.071, 14.516], [-4.144, -10.358, 14.514], [-4.145, -6.215, 14.515], [-4.148, -2.072, 14.516], [-8.293, -14.502, 14.515], [-4.145, -14.502, 14.515], [-8.289, -12.43, 15.712], [-8.289, -8.287, 15.712], [-8.29, -4.143, 15.712], [-4.15, -12.43, 15.706], [-4.15, -8.287, 15.706], [-4.149, -4.144, 15.709], [-4.147, -0.001, 15.712], [-0.006, 0.001, 15.71], [-6.221, -10.358, 15.712], [-6.221, -6.216, 15.712], [-6.22, -2.073, 15.71], [-10.36, -10.359, 15.703], [-2.074, -6.214, 15.705], [-2.076, -2.071, 15.709], [-6.221, -14.501, 15.712], [-10.362, -14.503, 15.706], [-6.219, -12.43, 16.894], [-6.219, -8.287, 16.893], [-6.22, -4.144, 16.899], [-10.362, -12.43, 16.908], [-2.075, -8.287, 16.908], [-2.076, -4.143, 16.906], [-2.077, 0.001, 16.9], [-6.22, -0.0, 16.905], [-8.321, -10.359, 18.478], [-8.315, -6.207, 18.473], [-8.296, -2.058, 18.462], [-4.118, -10.357, 18.447], [-4.127, -6.227, 18.45], [-4.149, -2.086, 18.46], [-8.313, -14.511, 18.472], [-4.13, -14.489, 18.452], [-14.47, -19.926, 21.411], [-10.324, -17.447, 21.419], [-14.457, -15.186, 21.461], [-14.479, -24.628, 21.376], [-18.6, -22.194, 21.468], [-14.478, -29.316, 21.38], [-18.595, -26.979, 21.488], [-15.829, -22.274, 22.942], [-11.723, -19.824, 22.933], [-15.862, -17.553, 22.934], [-15.814, -26.972, 22.945], [-11.745, -24.587, 22.925], [-11.69, -15.097, 22.941], [-20.03, -29.368, 22.926], [-17.27, -19.868, 25.22], [-13.127, -17.5, 25.22], [-8.983, -15.132, 25.22], [-17.27, -24.603, 25.22], [-13.127, -22.236, 25.22], [-17.27, -29.338, 25.22], [-13.127, -26.971, 25.22], [-14.508, -19.868, 26.832], [-10.364, -17.5, 26.832], [-14.508, -15.132, 26.832], [-14.508, -24.603, 26.832], [-18.651, -22.236, 26.832], [-14.508, -29.338, 26.832], [-18.651, -26.971, 26.832], [-15.889, -22.236, 29.231], [-11.746, -19.868, 29.231], [-15.889, -17.5, 29.231], [-15.889, -26.971, 29.231], [-11.746, -24.603, 29.231], [-11.746, -15.132, 29.231], [-20.032, -29.338, 29.231], [-17.27, -19.868, 30.844], [-13.127, -17.5, 30.844], [-8.983, -15.132, 30.844], [-17.27, -24.603, 30.844], [-13.127, -22.236, 30.844], [-17.27, -29.338, 30.844], [-13.127, -26.971, 30.844]]}, "notes_on_the_results": {"warnings": ["To fit the cell, the film's area is enlarged by over 5%. The metal's surface energy is that strained film's. The comparison with measurements used unstrained ones, so it doesn't test this one.", "The work to part, the contact angle and any cap on the work of adhesion are the strained film's too. A thick film or a drop would shed the strain, and its values would need a less strained cell."]}, "run_times": ["search of a film's placings with PET-MAD (138 atoms): 93 s on 16 vCPUs (AMD EPYC).", "r²SCAN+rVV10 relaxation of a slab, 5 runs (42 to 138 atoms): 35 to 453 s each on 16 vCPUs (AMD EPYC, Intel Xeon).", "r²SCAN+rVV10 relaxation of a joined cell (138 atoms): 1,065 s on 32 vCPUs (Intel Xeon).", "r²SCAN+rVV10 relaxation of a bare slab, 2 runs (96 atoms): 174 to 178 s each on 16 vCPUs (AMD EPYC, Intel Xeon).", "r²SCAN+rVV10 relaxation of a bare film in the DFT code, 2 runs (42 atoms): 111 to 201 s each on 16 vCPUs (AMD EPYC, Intel Xeon).", "r²SCAN+rVV10 single point of a crystal (6 atoms): 7 s on 16 vCPUs (AMD EPYC).", "HSE06 single point of a crystal (6 atoms): 12 s on 16 vCPUs (AMD EPYC).", "r²SCAN+rVV10 single point of a joined cell (138 atoms): 259 s on 32 vCPUs (Intel Xeon).", "r²SCAN+rVV10 relaxation of a metal's crystal and slab, 4 runs (2 atoms): 14 to 29 s each on 16 vCPUs (AMD EPYC, Intel Xeon)."]}